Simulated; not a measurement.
{"material": "amorphous SiO₂/largely crystalline HfO₂ with an oxide layer of 50% Ge and 50% Ra", "family": "dipole layers between amorphous silica and largely crystalline hafnia", "design": {"dopant": "Ra", "codopant": "Ge", "share": 50}, "added_cations_1e14_per_cm2": {"Ge": 3.63, "Ra": 3.63}, "method": "Learned potentials made this structure. NEP89 quenched the two films, and PET-MAD relaxed them, and then, with every mass set to 25 u, melted the middle of the stack at 5000 K, held it at 3200 K for 4.5 ps, cooled it to 1400 K in 9 ps and then to 100 K, and relaxed it. r²SCAN at 500 eV (PAW, Γ point, dipole correction) then relaxed it for up to 12 steps, towards 0.12 eV/Å. Atoms tagged 0 stayed where the potentials put them, and those tagged 2 moved as one body. The undoped stacks' and crystalline oxides' values were calculated beforehand in the DFT code, with the same PAW files. A threshold shift is the vacuum step of a blank, which is the same stack with a layer of HfO₂, less this stack's.", "check_against_measurements": "This method missed its check: for six elements, differences between mean shifts were 0.32 V off, where 0.25 was allowed and predicting no change gives 0.44. That supports a large change's direction, and not its size. The other quantities are unchecked. No measured shift was compared for Ge. No measured shift was compared for Ra.", "limits": "There is no silicon channel, gate metal or fixed charge, and the layer was put at the interface by hand. The potentials have no explicit long-range electrostatics. PET-MAD's energies favour large dipoles more than r²SCAN's do, so it probably exaggerates differences between layers. The slab's free faces can set its gap. The melt's height is fixed by an assumed volume for each oxide, which the added thickness mostly repeats.", "note": "This is one small glass. Its step scatters from glass to glass by 0.6 to 1.2 V, depending on the layer, so only the mean of many is a prediction. A state's shares are as the DFT code divides it among the atoms, and another division would give other shares.", "zero_of_the_shifts": "The blank only adds HfO₂ to HfO₂, which should shift nothing, yet its vacuum step lies 0.26 ± 0.05 V from that of the stack with no layer, for an unknown cause. So the zero of these shifts is unsure by about that much, and those from the blank were mostly more negative than the measured ones.", "threshold_shift_of_all_cells_V": {"mean": -0.895, "standard_error": 0.082, "cells": 118, "mean_from_the_stack_with_no_layer": -0.644}, "r2SCAN": {"vacuum_step_hafnia_less_silica_eV": -1.048, "slab_gap_eV": 4.087, "highest_filled_state_shares": {"O": 0.95, "Si": 0.0, "Hf": 0.05, "Ge": 0.0, "Ra": 0.0}, "lowest_empty_state_shares": {"O": 0.61, "Si": 0.03, "Hf": 0.15, "Ge": 0.1, "Ra": 0.12}, "threshold_shift_V": -0.501, "largest_force_left_eV_per_angstrom": 1.183, "dopants": {"Ge": {"effective_coordination_number": 4.07, "oxygen_bond_angstrom": 1.766, "share_of_its_oxygens_on_Si": 0.5, "share_of_its_oxygens_on_Hf": 0.44}, "Ra": {"effective_coordination_number": 6.37, "oxygen_bond_angstrom": 2.807, "share_of_its_oxygens_on_Si": 0.3, "share_of_its_oxygens_on_Hf": 0.81}}, "Si_O_Si_bridges": 41, "oxygens_on_one_Si": 14, "O_O_bonds": 0}, "structure_from_the_learned_potentials": {"cell_angstrom": [10.5, 10.5, 30.0], "elements": "O O Si O O O O O O O Si O O O Si Si O O Si Si O O Si Si O O Si O Si Si O Si Si Si Si Si O Si Si O Si O Si O O O O O Si O O O O O O Si O O O O O O O Si O O Si O O O O O Hf O O Hf O O O O O Hf Hf Hf O Hf O O O O Hf O O O Hf O O Hf Hf O O O O O O O Hf O O O Hf Hf Hf O O O O O O O O Hf O O O Hf Hf Hf O Hf O Hf O O Hf O O O O Hf Hf Hf O O Ge O O O O Ra O Ra Ge O O O O Ra O Ra O Ge Ge O", "tags": "01011101001011010000100101111100011100000000010100001111011111011111100021121221221111222221221111221121121221112112212122112112122221121122122111111111111111111111", "positions_angstrom": [[8.918, 8.432, 8.584], [3.32, 8.756, 15.183], [9.775, 1.052, 7.35], [2.641, 6.766, 13.678], [7.97, 7.588, 11.069], [5.448, 0.481, 11.212], [4.837, 8.443, 8.182], [8.13, 6.857, 14.46], [6.283, 1.078, 8.798], [0.777, 1.049, 6.763], [6.611, 7.908, 11.922], [5.702, 6.305, 5.753], [0.502, 0.697, 11.519], [4.775, 6.214, 10.101], [7.134, 6.383, 6.625], [2.87, 8.424, 13.66], [3.78, 4.45, 5.498], [2.109, 9.531, 5.638], [1.842, 8.138, 6.479], [5.511, 2.351, 8.152], [9.272, 4.349, 15.143], [2.535, 3.349, 7.452], [4.111, 5.93, 6.149], [8.568, 4.83, 10.568], [6.579, 3.515, 7.929], [1.484, 4.327, 14.452], [0.466, 1.57, 10.145], [4.877, 4.198, 12.112], [9.281, 5.967, 15.151], [8.763, 8.705, 10.156], [4.159, 5.885, 7.773], [8.142, 3.76, 7.651], [2.794, 3.078, 9.021], [0.789, 4.571, 10.702], [5.066, 3.102, 13.306], [1.375, 5.713, 13.593], [8.94, 2.442, 7.05], [2.239, 0.499, 6.336], [9.228, 8.556, 6.993], [8.087, 7.658, 6.224], [5.133, 6.892, 8.616], [8.111, 5.044, 6.626], [3.501, 2.99, 6.187], [4.367, 2.756, 9.221], [4.866, 2.257, 6.678], [0.172, 6.494, 14.398], [2.849, 6.98, 5.83], [6.968, 5.066, 10.605], [3.508, 9.333, 8.511], [3.264, 0.193, 7.617], [6.653, 6.576, 8.168], [2.259, 8.384, 8.048], [7.869, 10.052, 10.325], [1.319, 5.19, 12.097], [4.16, 1.744, 13.142], [4.545, 9.634, 11.233], [0.204, 7.961, 6.536], [2.126, 4.376, 9.789], [7.581, 1.973, 11.083], [5.922, 6.537, 12.459], [5.617, 8.515, 10.792], [0.131, 3.065, 10.731], [8.663, 4.085, 9.162], [6.797, 0.752, 10.334], [3.414, 9.693, 10.081], [10.036, 5.599, 10.418], [5.577, 5.457, 11.294], [1.95, 1.771, 9.522], [8.749, 4.232, 12.102], [9.102, 10.183, 6.741], [2.8, 1.732, 5.405], [9.939, 0.973, 8.97], [10.376, 8.083, 24.168], [5.084, 0.332, 20.834], [0.347, 0.169, 18.514], [6.876, 2.835, 24.171], [7.052, 5.754, 18.759], [1.629, 4.128, 24.543], [3.376, 1.36, 22.781], [9.4, 9.645, 13.523], [10.374, 9.334, 22.585], [3.376, 2.834, 24.169], [4.604, 9.199, 16.779], [7.002, 1.164, 20.384], [6.661, 2.86, 13.602], [9.246, 6.218, 18.658], [8.626, 1.689, 24.595], [3.376, 6.611, 22.783], [6.877, 6.61, 22.783], [8.625, 9.378, 24.543], [8.626, 5.498, 23.07], [8.797, 5.481, 20.872], [10.377, 6.612, 22.779], [1.625, 1.687, 24.593], [10.468, 9.731, 20.319], [10.228, 8.762, 10.863], [6.142, 2.843, 19.524], [10.061, 3.744, 20.554], [3.376, 8.084, 24.17], [5.126, 1.688, 24.594], [1.725, 0.208, 20.938], [0.779, 6.328, 18.377], [10.376, 1.361, 22.782], [7.437, 0.657, 18.491], [3.579, 5.355, 18.932], [5.127, 6.938, 24.595], [7.027, 4.437, 20.406], [6.875, 9.333, 22.586], [10.375, 4.085, 22.588], [8.68, 0.084, 20.909], [7.972, 8.815, 14.635], [0.197, 2.779, 14.83], [6.878, 8.083, 24.17], [10.215, 2.162, 16.685], [1.375, 5.101, 20.921], [5.122, 4.128, 24.543], [8.623, 4.13, 24.545], [9.205, 8.349, 19.072], [6.876, 1.361, 22.783], [1.446, 8.359, 20.132], [8.628, 6.937, 24.595], [5.126, 0.247, 23.07], [9.196, 6.464, 16.706], [8.343, 2.733, 20.824], [3.376, 4.084, 22.585], [5.236, 6.734, 19.024], [7.781, 9.328, 17.893], [1.625, 0.248, 23.067], [4.38, 7.213, 17.223], [5.126, 5.498, 23.07], [5.125, 9.378, 24.543], [8.625, 0.249, 23.07], [6.876, 4.083, 22.587], [4.46, 0.653, 15.935], [3.37, 9.578, 20.334], [1.624, 9.378, 24.541], [6.106, 8.544, 18.653], [0.747, 2.491, 19.666], [3.376, 9.332, 22.586], [10.376, 2.834, 24.171], [2.141, 6.485, 19.789], [1.625, 5.498, 23.07], [1.625, 6.938, 24.595], [2.385, 2.465, 17.554], [0.859, 1.821, 18.036], [5.386, 5.427, 20.863], [9.282, 4.218, 18.712], [3.897, 7.661, 20.221], [6.715, 8.961, 13.118], [0.943, 8.929, 16.597], [6.535, 9.182, 16.147], [3.449, 2.89, 20.155], [8.105, 2.696, 12.587], [3.889, 9.113, 12.617], [4.469, 3.375, 14.866], [1.425, 9.07, 13.308], [3.492, 9.829, 18.36], [7.507, 2.878, 16.826], [9.301, 2.008, 13.653], [3.1, 5.008, 16.451], [9.002, 9.477, 16.3], [0.112, 9.68, 12.299], [3.587, 1.644, 14.849], [1.845, 1.576, 14.82]]}, "structure_after_r2SCAN": {"cell_angstrom": [10.5, 10.5, 30.0], "elements": "O O Si O O O O O O O Si O O O Si Si O O Si Si O O Si Si O O Si O Si Si O Si Si Si Si Si O Si Si O Si O Si O O O O O Si O O O O O O Si O O O O O O O Si O O Si O O O O O Hf O O Hf O O O O O Hf Hf Hf O Hf O O O O Hf O O O Hf O O Hf Hf O O O O O O O Hf O O O Hf Hf Hf O O O O O O O O Hf O O O Hf Hf Hf O Hf O Hf O O Hf O O O O Hf Hf Hf O O Ge O O O O Ra O Ra Ge O O O O Ra O Ra O Ge Ge O", "tags": "01011101001011010000100101111100011100000000010100001111011111011111100021121221221111222221221111221121121221112112212122112112122221121122122111111111111111111111", "positions_angstrom": [[8.918, 8.432, 8.584], [3.437, 8.751, 15.075], [9.775, 1.052, 7.35], [2.608, 6.971, 13.433], [8.039, 7.778, 11.172], [5.462, 0.626, 11.221], [4.837, 8.443, 8.182], [8.071, 7.422, 14.646], [6.283, 1.078, 8.798], [0.777, 1.049, 6.763], [6.653, 8.113, 11.978], [5.702, 6.305, 5.753], [0.592, 0.816, 11.49], [4.79, 6.341, 10.115], [7.134, 6.383, 6.625], [2.887, 8.595, 13.57], [3.78, 4.45, 5.498], [2.109, 9.531, 5.638], [1.842, 8.138, 6.479], [5.511, 2.351, 8.152], [9.147, 4.908, 14.977], [2.535, 3.349, 7.452], [4.111, 5.93, 6.149], [8.618, 4.881, 10.546], [6.579, 3.515, 7.929], [1.434, 4.901, 14.585], [0.475, 1.616, 10.099], [4.902, 4.425, 12.034], [9.386, 6.502, 14.879], [8.808, 8.808, 10.152], [4.159, 5.885, 7.773], [8.142, 3.76, 7.651], [2.794, 3.078, 9.021], [0.827, 4.584, 10.639], [4.941, 3.364, 13.27], [1.309, 5.972, 13.353], [8.94, 2.442, 7.05], [2.239, 0.499, 6.336], [9.228, 8.556, 6.993], [8.087, 7.658, 6.224], [5.133, 6.892, 8.616], [8.111, 5.044, 6.626], [3.501, 2.99, 6.187], [4.367, 2.756, 9.221], [4.866, 2.257, 6.678], [-0.073, 6.819, 13.593], [2.849, 6.98, 5.83], [7.057, 5.299, 10.588], [3.508, 9.333, 8.511], [3.264, 0.193, 7.617], [6.653, 6.576, 8.168], [2.259, 8.384, 8.048], [7.911, 10.156, 10.289], [1.483, 5.045, 12.038], [3.812, 2.217, 13.135], [4.581, 9.77, 11.2], [0.204, 7.961, 6.536], [2.134, 4.415, 9.692], [7.607, 2.058, 11.078], [5.987, 6.716, 12.482], [5.668, 8.653, 10.797], [0.122, 3.112, 10.633], [8.663, 4.085, 9.162], [6.822, 0.835, 10.341], [3.447, 9.76, 10.051], [10.089, 5.642, 10.403], [5.659, 5.652, 11.296], [1.955, 1.776, 9.478], [8.763, 4.282, 12.071], [9.102, 10.183, 6.741], [2.8, 1.732, 5.405], [9.939, 0.973, 8.97], [11.098, 8.951, 23.897], [5.771, 1.184, 20.577], [0.944, 1.006, 18.291], [7.597, 3.703, 23.899], [7.768, 6.507, 18.449], [2.35, 4.996, 24.271], [4.097, 2.228, 22.51], [9.323, 9.989, 13.256], [11.096, 10.202, 22.313], [4.097, 3.702, 23.897], [4.875, 9.792, 16.4], [7.692, 2.026, 20.144], [6.521, 2.982, 13.535], [9.931, 7.056, 18.255], [9.348, 2.557, 24.324], [4.097, 7.478, 22.512], [7.598, 7.478, 22.511], [9.346, 10.246, 24.271], [9.348, 6.365, 22.799], [9.511, 6.304, 20.639], [11.098, 7.48, 22.508], [2.346, 2.555, 24.322], [11.15, 10.527, 20.076], [10.311, 8.892, 10.785], [6.808, 3.679, 19.309], [10.806, 4.611, 20.264], [4.098, 8.952, 23.899], [5.847, 2.556, 24.323], [2.423, 1.069, 20.652], [1.485, 7.308, 18.047], [11.097, 2.229, 22.511], [8.029, 1.506, 18.266], [4.2, 6.15, 18.585], [5.848, 7.806, 24.323], [7.774, 5.272, 20.127], [7.596, 10.201, 22.315], [11.096, 4.953, 22.317], [9.388, 0.938, 20.654], [8.019, 9.39, 14.587], [0.103, 3.332, 14.715], [7.599, 8.95, 23.898], [10.387, 2.948, 16.644], [2.087, 5.926, 20.642], [5.843, 4.996, 24.272], [9.344, 4.998, 24.273], [9.879, 9.178, 18.802], [7.598, 2.228, 22.512], [2.126, 9.157, 20.037], [9.35, 7.805, 24.324], [5.847, 1.115, 22.798], [10.018, 7.068, 16.297], [9.087, 3.58, 20.534], [4.097, 4.952, 22.314], [5.926, 7.448, 18.772], [8.272, 10.135, 17.787], [2.346, 1.116, 22.796], [5.345, 7.84, 16.884], [5.847, 6.366, 22.799], [5.846, 10.246, 24.272], [9.346, 1.117, 22.798], [7.597, 4.951, 22.316], [4.051, 0.952, 15.582], [4.047, 10.337, 20.102], [2.345, 10.246, 24.27], [6.856, 9.219, 18.695], [1.547, 3.468, 19.197], [4.097, 10.2, 22.314], [11.097, 3.702, 23.899], [2.82, 7.308, 19.493], [2.346, 6.366, 22.799], [2.346, 7.805, 24.324], [2.726, 3.071, 16.737], [1.294, 2.63, 17.678], [6.1, 6.224, 20.593], [10.085, 5.129, 18.485], [4.552, 8.412, 19.959], [6.637, 9.202, 13.14], [1.266, 9.734, 16.372], [6.822, 10.336, 16.067], [4.14, 3.745, 19.959], [8.004, 2.812, 12.607], [3.876, 9.33, 12.561], [4.454, 3.826, 14.811], [1.437, 9.274, 13.312], [4.084, 10.359, 18.109], [7.497, 3.518, 16.566], [9.103, 2.289, 13.85], [3.508, 6.079, 16.036], [9.308, 9.807, 16.106], [0.169, 9.816, 12.231], [3.232, 2.302, 14.924], [1.533, 1.986, 14.569]]}, "run_times": ["melt and quench of 2 cells with the learned potential PET-MAD, 64 runs (164 atoms): 2,034 to 4,594 s each on 4 vCPUs (AMD EPYC, Intel Xeon).", "r²SCAN relaxation, 128 runs (164 atoms): 271 to 3,019 s each on 16 vCPUs (AMD EPYC, Intel Xeon).", "HSE06 single point, 4 runs (164 atoms): 438 to 837 s each on 16 vCPUs (AMD EPYC, Intel Xeon)."]}